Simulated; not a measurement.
{"formula": "LiCrO2", "space_group": "Fd-3m", "property": "refractive index and optical absorption", "method": {"name": "r²SCAN+U by independent particles, moved to HSE06's gap, without excitons, local fields, phonons or spin–orbit coupling", "program": "dft", "known_error": "We have no test on magnets, and in our tests on 54 other crystals with direct gaps over 1.2 eV, it missed the refractive index measured below the gap by 3% on average."}, "notes": ["In a magnet one shift for all transitions is crude, and those within an ion's own shell, which colour many such crystals, are missing. Its magnetic order, with its orbitals, has less symmetry than the given structure, and so adds to any difference between polarisations. Domains, or warmth, would average that part out.", "The onsets share the error of HSE06's gap. In our tests on 44 magnetic insulators of 3d metals, HSE06 missed the measured gap, mostly an edge of absorption, by 0.7 eV on average, and was usually too wide.", "The remaining notes are on the crystal's structure and ground state.", "In our tests on oxides, the gap in r²SCAN with a U missed measured ones by 0.5 eV on average, and was about as often too wide as too narrow.", "r²SCAN+U can choose the wrong magnetic order, or give one to a crystal that really has none."], "caution": "Some of these results are doubtful; see the notes after them.", "values": {"refractive_index_at_long_wavelengths": 2.02, "electronic_permittivity": 4.08, "refractive_index_at_589_nm": 2.06, "abbe_number": 36, "onset_of_direct_absorption_at_1_per_μm_eV": 5.18, "onset_above_band_gap_eV": 0.22, "onset_of_direct_absorption_at_10_per_μm_eV": 5.33, "direct_absorption_at_589_nm_per_μm": 0, "efficiency_of_an_ideal_solar_cell_0.5_μm_thick_by_direct_absorption_percent": 0.0}, "structure": {"origin_choice": 2, "cell": {"a": 8.229}, "sites": [["Li", "16c", 0, 0, 0], ["Cr", "16d", 0.5, 0.5, 0.5], ["O", "32e", 0.2574, 0.2574, 0.2574]], "relaxed_in": "r²SCAN+U (U = 1 eV on Cr)", "starting_structure": "a calculated one from the Open Quantum Materials Database"}, "ground_state": {"method": "r²SCAN+U", "program": "dft", "energy_above_hull_meV_per_atom": 0, "magnetic_order": "antiferromagnetic"}, "notes_on_the_results": {"notes": ["Every transition is moved up by 1.53 eV, which makes the least direct gap 4.96 eV, as in HSE06. That is also its band gap.", "The transition across r²SCAN+U's least direct gap is weak: its Kane energy 2|p|²/m is 0.01 eV, as a mean over polarisations. The first transition at that point whose mean Kane energy is 1 eV or more lies 2.20 eV higher.", "The polarisations' onsets lie close together: their spread, from where one reaches 1 per μm to where all do, is 0.02 eV.", "Up to 12 eV, the mean ε₂, smoothed by 0.1 eV, has peaks of 2.7 at 5.9 eV, 6.9 at 7.6 eV, 7.1 at 8.4 eV and 5.8 at 9.3 eV.", "The order of its spins splits polarisations that the given structure makes alike, so the spread of the onsets is unsure, and the birefringence may owe something to that order.", "The remaining notes are on the crystal's structure and ground state.", "In its magnetic order, a distortion strains the crystal by up to 0.3% and shifts atoms by up to 0.01 Å, which is averaged out in the structure that is given."]}, "run_times": {"this_property": ["HSE06 single point with band energies (32 atoms, 32 k-points, bands at 2 k-points, spin-polarised): 81 s on 16 vCPUs (Intel Xeon).", "r²SCAN+U single point with independent-particle optics (32 atoms, 150 k-points, 75-point k-mesh for the optics, 228 bands, k·p interpolation between the k-points, spin-polarised): 3.6 min on 16 vCPUs (Intel Xeon).", "r²SCAN+U single point with independent-particle optics (32 atoms, 150 k-points, 1 k-point for the optics, 84 empty bands, spin-polarised): 78 s on 16 vCPUs (Intel Xeon).", "Together these used 1.7 vCPU-hours."]}}